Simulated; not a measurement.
{"material": "amorphous Ge₀.₅Ta₀.₅O₁.₉₃N₀.₂₁ on GaN", "family": "amorphous insulators on GaN and silicon carbide", "design": {"channel": "GaN", "host": "Ta", "guest": "Ge", "share": 0.5, "nitrogen": 0.1}, "what": "one cell of amorphous Ge₀.₅Ta₀.₅O₁.₉₃N₀.₂₁", "formula": "Ta17Ge17N7O66", "method": "Quenched from the melt with the learned potential PET-MAD, which also gave the vibrations, and relaxed with its cell in r²SCAN (our DFT code). The gap with vibrations is from one snapshot, so its difference from the gap at rest is noisy. A gap is at Γ. It passes over one filled level for every 20 anions, and up to as many empty ones that are spread over fewer than ten atoms. The optical permittivity is from r²SCAN in VASP.", "check_against_measurements": {"summary": "Barriers for holes were compared with 18 photoemission values from three groups, mostly of simple oxides on GaN. A change of insulator within one group's values was 0.63 eV off, against 1.03 eV for predicting no change, but among the metal oxides alone it was hardly better than predicting no change. Barriers for electrons failed the same check (1.6 eV off, no better than no change), and oxynitrides, the interface's own dipole and the other properties are unchecked.", "properties": {"barrier for holes": {"bar": "missed, with an error in a change of 0.63 eV, where 0.5 was allowed and predicting no change gives 1.03", "least_change_taken_as_resolved": "0.65 eV"}}, "failed": {"barrier for electrons": "an error in a change of 1.63 eV, against a bar of 0.50 and 1.60 for predicting no change"}}, "known_limit": "Against 12 measured cases on GaN and SiC, ten of this method's conduction edges were within about 0.8 eV, as often high as low. MgO's was about 3 eV too low, and that of an oxide of Al and Ti 1.5 eV too high. So a change in the barrier for electrons between insulators was no better than predicting none.", "caveats": ["By our own rule, a cell is partly crystallised if its cations' strongest Bragg peak is over half a perfect crystal's. Glassy ones have 0.15 to 0.4 of it, and some lie between.", "The hybrid's gaps of these glasses can miss those of real films by about 2 eV either way. Silica's is 9.9 eV against a measured 8.9 (Afanas'ev and Stesmans, 2000), and MgO's barriers on GaN are 2.3 eV for holes and 0.1 for electrons, against a measured 1.2 and 2.8 (Supardan and colleagues, 2019)."], "quench_ps": 15.0, "partly_crystallised": false, "density_g_cm3": 5.217, "optical_permittivity_zz": 3.332, "gap_ev": {"r2scan": 3.551, "hse06": 4.506, "dielectric_dependent_pbe0": 5.706, "dielectric_dependent_pbe0_with_vibrations": 5.568}, "cations": {"Ge": {"anions_around": 4.0, "median_bond_angstrom": 1.761}, "Ta": {"anions_around": 5.235, "median_bond_angstrom": 1.931}}, "largest_force_left_ev_angstrom": 0.028, "structure_from_learned_potential": {"lattice_angstrom": [[12.015, 0.0, 0.0], [0.0, 12.015, 0.0], [0.0, 0.0, 12.015]], "sites_fractional": [["Ta", 0.4828, 0.9511, 0.8194], ["Ge", 0.7643, 0.5962, 0.4454], ["Ta", 0.6907, 0.8448, 0.5155], ["O", 0.6031, 0.7438, 0.4034], ["Ge", 0.7499, 0.9883, 0.7583], ["O", 0.5981, 0.3669, 0.3767], ["Ge", 0.4972, 0.6879, 0.3222], ["O", 0.0166, 0.8067, 0.9823], ["O", 0.5187, 0.1328, 0.8357], ["O", 0.083, 0.6541, 0.5725], ["O", 0.006, 0.5637, 0.9109], ["Ta", 0.4505, 0.4024, 0.3057], ["O", 0.0529, 0.3504, 0.4751], ["O", 0.4393, 0.8202, 0.7573], ["O", 0.5331, 0.4475, 0.1739], ["O", 0.7869, 0.0147, 0.105], ["O", 0.071, 0.178, 0.2598], ["N", 0.8887, 0.5168, 0.4826], ["Ge", 0.1627, 0.7056, 0.6849], ["Ta", 0.0916, 0.1448, 0.8056], ["Ge", 0.3557, 0.3515, 0.5674], ["Ge", 0.085, 0.8676, 0.8677], ["O", 0.9445, 0.3992, 0.2807], ["O", 0.7577, 0.5788, 0.2991], ["O", 0.9173, 0.6434, 0.111], ["O", 0.4346, 0.4731, 0.5874], ["O", 0.2275, 0.3716, 0.6285], ["Ge", 0.2831, 0.3128, 0.8746], ["Ta", 0.7503, 0.6559, 0.7718], ["O", 0.3528, 0.7191, 0.9536], ["O", 0.3052, 0.2879, 0.0192], ["O", 0.7373, 0.1745, 0.948], ["O", 0.4179, 0.0127, 0.6846], ["N", 0.385, 0.412, 0.8318], ["O", 0.577, 0.3351, 0.9591], ["O", 0.058, 0.7679, 0.7667], ["Ta", 0.7414, 0.9444, 0.2407], ["O", 0.1104, 0.3776, 0.1055], ["Ta", 0.3064, 0.9042, 0.3009], ["Ta", 0.5501, 0.4312, 0.8355], ["O", 0.8715, 0.6303, 0.6859], ["O", 0.6433, 0.712, 0.672], ["O", 0.7745, 0.9013, 0.6443], ["N", 0.8199, 0.2719, 0.4374], ["Ta", 0.8662, 0.0977, 0.9922], ["Ta", 0.5212, 0.1025, 0.2103], ["O", 0.8934, 0.2307, 0.1062], ["O", 0.5357, 0.1233, 0.0595], ["O", 0.6916, 0.5247, 0.8194], ["O", 0.6998, 0.1135, 0.7112], ["Ta", 0.0041, 0.2987, 0.1833], ["O", 0.2698, 0.5192, 0.0045], ["O", 0.6685, 0.1311, 0.2791], ["O", 0.328, 0.9294, 0.4605], ["O", 0.7721, 0.7966, 0.2072], ["O", 0.4828, 0.5861, 0.7647], ["O", 0.3116, 0.42, 0.2217], ["N", 0.217, 0.5983, 0.7816], ["O", 0.8476, 0.9988, 0.8674], ["O", 0.2488, 0.8115, 0.6409], ["Ge", 0.7872, 0.6533, 0.1774], ["O", 0.2887, 0.862, 0.1434], ["O", 0.0618, 0.9912, 0.7947], ["Ge", 0.9708, 0.5629, 0.5993], ["Ta", 0.5595, 0.1937, 0.6764], ["Ta", 0.6759, 0.2374, 0.4028], ["N", 0.0214, 0.4547, 0.6907], ["O", 0.7278, 0.9441, 0.4047], ["O", 0.4609, 0.5532, 0.3638], ["O", 0.3742, 0.7665, 0.3241], ["O", 0.8191, 0.7197, 0.899], ["O", 0.4269, 0.9396, 0.9652], ["Ge", 0.5947, 0.193, 0.9473], ["Ta", 0.0352, 0.0258, 0.2299], ["Ge", 0.5618, 0.5665, 0.1003], ["O", 0.5044, 0.5524, 0.9675], ["O", 0.3605, 0.3421, 0.4245], ["O", 0.7035, 0.5932, 0.0752], ["O", 0.5471, 0.8951, 0.5569], ["O", 0.0084, 0.0237, 0.0808], ["N", 0.5987, 0.3351, 0.721], ["O", 0.7996, 0.7305, 0.4872], ["O", 0.1453, 0.3713, 0.8659], ["O", 0.9852, 0.1784, 0.9167], ["O", 0.3874, 0.0294, 0.2593], ["Ge", 0.3185, 0.8494, 0.0047], ["Ge", 0.943, 0.6805, 0.9714], ["Ge", 0.9175, 0.3792, 0.4281], ["Ta", 0.3514, 0.5784, 0.8812], ["O", 0.6361, 0.9258, 0.8306], ["O", 0.9033, 0.9916, 0.291], ["O", 0.5247, 0.6853, 0.1781], ["O", 0.1477, 0.9371, 0.2956], ["N", 0.0492, 0.2049, 0.6737], ["O", 0.6482, 0.5502, 0.5233], ["Ge", 0.2561, 0.4032, 0.0925], ["Ge", 0.0858, 0.3348, 0.6171], ["O", 0.2469, 0.1792, 0.8293], ["O", 0.589, 0.9485, 0.2153], ["Ge", 0.0987, 0.5005, 0.8137], ["O", 0.2165, 0.9018, 0.916], ["Ta", 0.5194, 0.6008, 0.6066], ["Ta", 0.3915, 0.8741, 0.5965], ["O", 0.4716, 0.2398, 0.2549], ["O", 0.4123, 0.2343, 0.6297], ["O", 0.6034, 0.1712, 0.5227], ["O", 0.4296, 0.7132, 0.557]]}, "structure_after_r2scan": {"lattice_angstrom": [[12.018, -0.221, -0.149], [-0.221, 12.099, 0.004], [-0.149, 0.004, 11.969]], "sites_fractional": [["Ta", 0.4909, 0.9532, 0.8277], ["Ge", 0.7616, 0.5957, 0.4456], ["Ta", 0.6928, 0.8408, 0.5152], ["O", 0.5999, 0.742, 0.4042], ["Ge", 0.7464, 0.985, 0.757], ["O", 0.604, 0.3846, 0.3871], ["Ge", 0.4908, 0.6889, 0.3206], ["O", 0.0242, 0.8065, 0.9804], ["O", 0.5174, 0.1273, 0.8421], ["O", 0.0826, 0.6507, 0.5707], ["O", 0.0102, 0.5637, 0.9166], ["Ta", 0.4591, 0.4045, 0.3118], ["O", 0.0419, 0.3527, 0.4774], ["O", 0.435, 0.827, 0.7594], ["O", 0.5376, 0.4496, 0.1776], ["O", 0.7869, 0.0185, 0.1034], ["O", 0.0706, 0.1855, 0.2607], ["N", 0.8819, 0.5144, 0.4827], ["Ge", 0.1659, 0.7043, 0.6833], ["Ta", 0.0882, 0.1409, 0.8036], ["Ge", 0.3505, 0.3478, 0.5662], ["Ge", 0.0905, 0.8649, 0.8636], ["O", 0.9371, 0.3976, 0.281], ["O", 0.7552, 0.5851, 0.2979], ["O", 0.9191, 0.651, 0.1143], ["O", 0.4346, 0.4688, 0.5881], ["O", 0.2232, 0.3745, 0.6216], ["Ge", 0.2788, 0.3148, 0.8743], ["Ta", 0.7522, 0.6533, 0.7675], ["O", 0.3587, 0.7184, 0.9566], ["O", 0.2968, 0.2872, 0.0196], ["O", 0.7387, 0.1773, 0.9426], ["O", 0.436, 0.0167, 0.6825], ["N", 0.3824, 0.4125, 0.8306], ["O", 0.5792, 0.3386, 0.9592], ["O", 0.0622, 0.7637, 0.7636], ["Ta", 0.744, 0.95, 0.2419], ["O", 0.1118, 0.3874, 0.1116], ["Ta", 0.3062, 0.904, 0.2993], ["Ta", 0.548, 0.4257, 0.8298], ["O", 0.8719, 0.6273, 0.6837], ["O", 0.6427, 0.7133, 0.6716], ["O", 0.7775, 0.8968, 0.6481], ["N", 0.8052, 0.2724, 0.4343], ["Ta", 0.8674, 0.1024, 0.9918], ["Ta", 0.5285, 0.097, 0.2111], ["O", 0.8952, 0.2347, 0.1006], ["O", 0.5398, 0.1344, 0.0637], ["O", 0.6892, 0.5209, 0.8081], ["O", 0.6812, 0.0975, 0.702], ["Ta", 0.004, 0.3044, 0.1854], ["O", 0.2762, 0.5181, 0.0047], ["O", 0.6768, 0.1214, 0.2825], ["O", 0.3346, 0.9291, 0.4594], ["O", 0.7745, 0.8033, 0.2088], ["O", 0.4824, 0.5863, 0.7634], ["O", 0.3207, 0.4093, 0.2211], ["N", 0.219, 0.599, 0.7821], ["O", 0.8475, 0.0062, 0.8637], ["O", 0.2504, 0.8117, 0.6353], ["Ge", 0.7896, 0.6616, 0.1786], ["O", 0.288, 0.8608, 0.1411], ["O", 0.0612, 0.9864, 0.7928], ["Ge", 0.9691, 0.5597, 0.5994], ["Ta", 0.5412, 0.1766, 0.6696], ["Ta", 0.6598, 0.2419, 0.3958], ["N", 0.0189, 0.4537, 0.6926], ["O", 0.7311, 0.9412, 0.406], ["O", 0.4566, 0.5542, 0.3669], ["O", 0.3709, 0.7663, 0.323], ["O", 0.8241, 0.7142, 0.8972], ["O", 0.4361, 0.9373, 0.9728], ["Ge", 0.5978, 0.1983, 0.9468], ["Ta", 0.0381, 0.032, 0.2317], ["Ge", 0.5616, 0.5686, 0.1017], ["O", 0.5063, 0.5523, 0.967], ["O", 0.3634, 0.3381, 0.423], ["O", 0.7015, 0.6032, 0.0756], ["O", 0.5511, 0.8913, 0.556], ["O", 0.0061, 0.0291, 0.0825], ["N", 0.5834, 0.3173, 0.7277], ["O", 0.7998, 0.7301, 0.4877], ["O", 0.1435, 0.3735, 0.8657], ["O", 0.9904, 0.1787, 0.9166], ["O", 0.3902, 0.0296, 0.2588], ["Ge", 0.323, 0.8467, 0.0044], ["Ge", 0.9478, 0.6797, 0.9728], ["Ge", 0.9072, 0.3786, 0.4273], ["Ta", 0.3573, 0.5794, 0.8817], ["O", 0.6399, 0.9179, 0.8379], ["O", 0.9058, 0.9984, 0.2923], ["O", 0.518, 0.6837, 0.1771], ["O", 0.1513, 0.9422, 0.2923], ["N", 0.0439, 0.2035, 0.6725], ["O", 0.6465, 0.5541, 0.527], ["Ge", 0.2575, 0.4032, 0.0927], ["Ge", 0.08, 0.3354, 0.6192], ["O", 0.2422, 0.1808, 0.8274], ["O", 0.5891, 0.9469, 0.2103], ["Ge", 0.0987, 0.5025, 0.8167], ["O", 0.2262, 0.8985, 0.9083], ["Ta", 0.5168, 0.6014, 0.6047], ["Ta", 0.397, 0.8726, 0.5963], ["O", 0.5022, 0.2352, 0.2763], ["O", 0.3955, 0.2262, 0.6264], ["O", 0.589, 0.1772, 0.5181], ["O", 0.4259, 0.7125, 0.5586]]}, "run_times": ["r²SCAN and HSE06 on the channel's crystal in our DFT code (4 atoms): 11 s on 16 vCPUs (Intel Xeon).", "melt, quench and vibrations of the glass with PET-MAD, 6 runs (107 atoms): 2,530 to 3,588 s each on 4 vCPUs (AMD EPYC).", "r²SCAN relaxation of the glass in our DFT code, 6 runs (107 atoms): 284 to 947 s each on 16 vCPUs (AMD EPYC, Intel Xeon).", "levels of the glass in our DFT code, once with HSE06 and twice with dielectric-dependent PBE0, 6 runs (107 atoms): 314 to 461 s each on 16 vCPUs (AMD EPYC, Intel Xeon).", "melt and quench of the insulator on the channel with PET-MAD, 10 runs (290 atoms): 833 to 2,041 s each on 16 vCPUs (AMD EPYC, Intel Xeon).", "r²SCAN relaxation of the stack in our DFT code, 10 runs (380 atoms): 496 to 804 s each on 16 vCPUs (AMD EPYC, Intel Xeon)."]}